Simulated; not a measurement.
{"formula": "MgPd4PtAs", "space_group": "P4/mmm", "property": "relaxed structure and formation energy", "method": {"name": "r²SCAN", "program": "our DFT code", "known_error": "On alloys and other crystals with few anions or none in our tests, it missed measured formation enthalpies by 0.05 eV per atom and volumes by 1.5% on average. Its competing phases and elements may have used any of our builds. Put on one zero, their energies agreed within 0.13 meV per atom in nine of ten, but about one magnetic run in fifty ended in another state."}, "notes": ["A learned potential took the relaxation's first steps, and DFT finished it. No distortion of lower symmetry was looked for, except any that an order of spins or orbitals brings, so the crystal may be unstable against one.", "The values with spin–orbit coupling rest on a further run, with no atom moved. All the others leave it out. In our tests on six compounds, our DFT code and VASP differed by 0.01 eV per atom on average in the coupling's effect on the formation energy.", "The hull is built from a list of measured and predicted phases of these elements, in the same method. Most of those were relaxed by a learned potential and then loosely by DFT, which in a few left the potential's cell as it was.", "In our tests the cohesive energies of 22 transition metals missed by 0.4 eV per atom on average, and a compound carries its elements' errors in proportion.", "The states at the Fermi level are averaged over about 0.1 eV.", "Our list of phases has no other structure of this formula, so none was compared."], "values": {"formation_energy_eV_per_atom": -0.538, "energy_above_hull_meV_per_atom": 0, "cohesive_energy_eV_per_atom": 4.35, "band_gap_eV": 0.0, "states_at_fermi_level_per_eV_per_atom": 0.26, "unenhanced_sommerfeld_coefficient_mJ_per_K2_per_mol_of_atoms": 0.62, "density_g_per_cm3": 10.85, "volume_Å3_per_atom": 15.74, "magnetic_order": "none", "formation_energy_with_spin_orbit_eV_per_atom": -0.525, "band_gap_with_spin_orbit_eV": 0.0, "states_at_fermi_level_with_spin_orbit_per_eV_per_atom": 0.29, "dimensions_of_bonding": 3, "is_polar": false, "nearest_neighbours_Å": {"Pd–As": 2.49, "Mg–Pt": 2.8}, "neighbours": {"Mg": "4 Pt at 2.80 Å and 8 Pd at 2.81 Å [cuboctahedron]", "Pd": "2 As at 2.49 Å (105° apart), 5 Pd (4 at 2.80 and 1 at 3.02 Å), 2 Mg at 2.81 Å and 2 Pt at 2.81 Å", "Pt": "4 Mg at 2.80 Å and 8 Pd at 2.81 Å [cuboctahedron]", "As": "8 Pd at 2.49 Å [AsPd₈ cube]"}, "shortest_distances_of_other_pairs_Å": {"Mg–Mg": 3.97, "Pt–Pt": 3.97}, "lowest_mixture_of_other_formulas": [{"formula": "MgPd5As", "space_group": "P4/mmm", "share_of_atoms": 0.688, "formation_energy_eV_per_atom": -0.526, "structure_is_by_analogy": true}, {"formula": "MgPt3", "space_group": "Pm-3m", "share_of_atoms": 0.179, "formation_energy_eV_per_atom": -0.625, "structure_is_from": "the Materials Project"}, {"formula": "Pd3As", "space_group": "I-4", "share_of_atoms": 0.107, "formation_energy_eV_per_atom": -0.368, "structure_is_from": "the Materials Project"}, {"formula": "PtAs2", "space_group": "Pa-3", "share_of_atoms": 0.027, "formation_energy_eV_per_atom": -0.592, "structure_is_from": "the Materials Project"}], "energy_above_that_mixture_meV_per_atom": -10}, "structure": {"cell": {"a": 3.966, "c": 7.008}, "sites": [["Mg", "1a", 0, 0, 0], ["Pd", "4i", 0, 0.5, 0.2847], ["Pt", "1c", 0.5, 0.5, 0], ["As", "1d", 0.5, 0.5, 0.5]], "relaxed_in": "r²SCAN", "before_relaxation": {"source": "a calculated one from the Open Quantum Materials Database", "space_group": "P4/mmm", "cell": {"a": 3.991, "c": 7.05}, "sites": [["Mg", "1a", 0, 0, 0], ["Pd", "4i", 0, 0.5, 0.2846], ["Pt", "1c", 0.5, 0.5, 0], ["As", "1d", 0.5, 0.5, 0.5]]}}, "notes_on_the_results": {"notes": ["The formation energy is relative to hcp Mg, fcc Pd (ferromagnetic in r²SCAN, unlike the real metal; the moments lower that metal by about 10 meV per Pd atom), fcc Pt and black As (not its usual form).", "The relaxed crystal is itself among the listed phases, one from OQMD.", "No lower state came from starting with parallel spins."]}, "run_times": {"relaxation_and_ground_state": ["The learned potential PET-MAD, first guess at the structure, which DFT may not use (7 atoms): 14 s on 4 vCPUs (AMD EPYC).", "Our DFT code, r²SCAN single point, 5 runs (7 atoms): from 8 s (294 k-points, light settings) to 14 s (810 k-points) on 4 vCPUs (AMD EPYC), summing to 53 s.", "Our DFT code, r²SCAN relaxation (7 atoms, 384 k-points, 4 steps): 12 s on 4 vCPUs (Intel Xeon).", "Our DFT code, r²SCAN single point with band energies (7 atoms, 384 k-points, bands at 205 k-points): 14 s on 4 vCPUs (AMD EPYC).", "Our DFT code, r²SCAN single point with density of states (7 atoms, 216 k-points, 1,728-point k-mesh for the density of states): 16 s on 4 vCPUs (AMD EPYC).", "Our DFT code, r²SCAN+SOC single point with density of states (7 atoms, 216 k-points, 1,728-point k-mesh for the density of states): 16 s on 16 vCPUs (AMD EPYC).", "Together these used 12 vCPU-minutes."]}}